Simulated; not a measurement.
{"formula": "C10H18CaCl2F2N2O4", "space_group": "P2_1", "property": "refractive index and optical absorption", "method": {"name": "r²SCAN+rVV10 by independent particles, moved to HSE06's gap, without excitons, local fields, phonons or spin–orbit coupling", "program": "dft", "known_error": "In our tests on 54 crystals with direct gaps over 1.2 eV, it missed the refractive index measured below the gap by 3% on average, while Abbe numbers were about a quarter too high, and absorption near the edge was often only half the measured."}, "notes": ["Local fields would lower the index and the absorption most for light polarised perpendicular to its chains.", "The onsets share the error of HSE06's gap. In our tests on 19 crystals other than halides to which it gave over 6 eV, HSE06 missed the measured gap, mostly an edge of absorption, by 0.65 eV on average, and was usually too narrow.", "The remaining notes are on the crystal's structure and ground state.", "The gap in r²SCAN+rVV10 is typically 20 to 30% too narrow, by our tests."], "caution": "The crystal's structure or ground state is in some doubt; see the notes after the results.", "structure": {"cell": {"a": 5.842, "b": 8.927, "c": 16.138, "beta": 97.94}, "sites": [["Ca", "2a", 0.0452, -0.0089, 0.1165], ["C", "2a", 0.0167, 0.4752, 0.5716], ["C", "2a", 0.1121, 0.9946, 0.5015], ["C", "2a", 0.1781, 0.6834, 0.6664], ["C", "2a", 0.2492, 0.8151, 0.8377], ["C", "2a", 0.2267, 0.5656, 0.601], ["C", "2a", 0.3113, 0.4531, 0.3099], ["C", "2a", 0.4432, 0.8133, 0.7829], ["C", "2a", 0.4898, 0.9625, 0.7417], ["C", "2a", 0.4276, 0.4741, 0.6473], ["C", "2a", 0.4647, 0.0758, 0.2837], ["O", "2a", 0.1716, 0.6941, 0.8599], ["O", "2a", 0.2782, 0.0543, 0.2387], ["O", "2a", 0.2949, 0.1175, 0.038], ["O", "2a", 0.3048, 0.8039, 0.0885], ["N", "2a", 0.1711, 0.9456, 0.8602], ["N", "2a", 0.3965, 0.6941, 0.7217], ["H", "2a", -0.0401, 0.3929, 0.6137], ["H", "2a", 0.0474, 0.947, 0.8988], ["H", "2a", 0.0415, 0.6462, 0.7017], ["H", "2a", 0.1291, 0.7917, 0.6381], ["H", "2a", 0.224, 0.0465, 0.8405], ["H", "2a", 0.2736, 0.7013, 0.0699], ["H", "2a", 0.1517, 0.4214, 0.2704], ["H", "2a", 0.3057, 0.224, 0.0261], ["H", "2a", 0.4286, 0.0691, 1.0197], ["H", "2a", 0.3326, 1.0028, 0.7034], ["H", "2a", 0.2854, 0.6239, 0.5482], ["H", "2a", 0.2825, 0.5617, 0.3377], ["H", "2a", 0.4628, 0.8031, 0.1184], ["H", "2a", 0.3668, 0.3748, 0.6775], ["H", "2a", 0.3451, 0.3712, 0.3604], ["H", "2a", 0.4454, 0.9391, 0.3921], ["H", "2a", 0.4014, 0.2792, 0.1755], ["H", "2a", 0.5331, 0.0452, 0.7913], ["Cl", "2a", 0.2032, 0.2928, 0.8073], ["Cl", "2a", 0.2618, 0.4658, 0.0287], ["F", "2a", 0.0719, 1.0907, 0.5602], ["F", "2a", 0.3054, 0.9198, 0.5275]], "relaxed_in": "r²SCAN+rVV10", "starting_structure": "a measured one from the Crystallography Open Database"}, "values": {"refractive_index_at_long_wavelengths": 1.56, "electronic_permittivity": 2.44, "refractive_index_at_589_nm": 1.58, "refractive_index_at_589_nm_by_polarisation": {"at 30° from c": 1.54, "along b": 1.59, "at 38° from a": 1.6}, "birefringence_at_long_wavelengths": 0.05, "birefringence_at_589_nm": 0.054, "abbe_number": 51, "onset_of_direct_absorption_at_1_per_μm_eV": 6.25, "onset_above_band_gap_eV": 0.0, "onset_of_direct_absorption_at_10_per_μm_eV": 6.29, "direct_absorption_at_589_nm_per_μm": 0, "efficiency_of_an_ideal_solar_cell_0.5_μm_thick_by_direct_absorption_percent": 0.0}, "ground_state": {"method": "r²SCAN+rVV10", "program": "dft", "energy_above_hull_meV_per_atom": 206, "magnetic_order": "none"}, "notes_on_the_results": {"notes": ["Every transition is moved up by 1.08 eV, which makes the least direct gap 6.25 eV, as in HSE06. That is also its band gap.", "The transition across r²SCAN+rVV10's least direct gap, at Γ, is weak: its Kane energy 2|p|²/m is 0.41 eV, as a mean over polarisations. The first transition at that point whose mean Kane energy is 1 eV or more lies 0.06 eV higher. But absorption is strong just above that gap, so the transition across the least direct gap doesn't describe the edge.", "Some polarisation reaches 1 per μm at 6.25 eV, and at 6.52 eV all of them do, a spread of 0.28 eV. The first polarisation lies along b and the last nearly perpendicular to the ab plane, 90° apart.", "Up to 13 eV, the mean ε₂, smoothed by 0.1 eV, has peaks of 2.7 at 7.0 eV and 1.9 at 9.4 eV.", "The remaining notes are on the crystal's structure and ground state.", "The crystal's relaxation moved far from the starting structure.", "Its volume ends 8% smaller than in the measured structure from which it began. The calculation leaves out thermal and zero-point expansion."]}, "run_times": {"this_property": ["HSE06 single point with band energies (78 atoms, 8 k-points, bands at 4 k-points): 37 s on 32 vCPUs (AMD EPYC).", "r²SCAN+rVV10 single point with independent-particle optics (78 atoms, 30 k-points, 336 bands, k·p interpolation between the k-points): 1.9 min on 16 vCPUs (AMD EPYC).", "r²SCAN+rVV10 single point with independent-particle optics (78 atoms, 30 k-points, 1 k-point for the optics, 140 empty bands): 91 s on 16 vCPUs (AMD EPYC).", "Together these used 74 vCPU-minutes."]}}